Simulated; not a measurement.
{"fragment": "Al(N(CH3)2)2Cl", "formula": "AlC4H12N2Cl", "face": "NiAl(100)", "about": "Part of a network of reactions for the thermal atomic layer deposition of NiAl on itself. The slab was cut from the crystal at rev-vdW-DF2's lattice (a = 2.881 Å), and is 8.6 Å thick, with its lowest 57% of atoms held and Al outermost. In rev-vdW-DF2 its surface energy is 26% above that of the lowest face that was tried, (110), at chemical potentials midway between those of the film's equilibria with its two neighbouring solids. In rev-vdW-DF2's tests of this slab with Cl, CO and an adatom, a finer k-mesh than the energies' moved an energy of adsorption by up to 0.02 eV (1.4%), a wider cell (where the site was the same) by 0.007 eV (0.4%), and more held layers by 0.03 eV (1.9%), where the percentages are of those energies' mean size.", "method": "Plane-wave PAW DFT. rev-vdW-DF2 made the structures and vibrations, from starts that learned potentials proposed, and r²SCAN+rVV10, optB88-vdW and RPBE are single points on those structures. optB88-vdW is close kin to rev-vdW-DF2, so their agreement shows little, and RPBE has no dispersion, so it binds large fragments too weakly. A star marks what is adsorbed. Each fragment is alone in its cell on a clean face, where a film that grows is crowded and rough. Energies are electronic, with no zero-point energy unless they say so. The slab is Al48Ni36, with its lowest 48 atoms held, in a cell of 1.00 nm² by 25 Å, with a dipole correction. Its k-mesh is 2×2 shifted for structures and 3×3 shifted for energies, which are extrapolated from a Gaussian smearing of 0.2 eV. Each energy had a search for lower electronic states. rev-vdW-DF2's also tested for a magnet, and the other methods have spin only where it found one. Free molecules and solids were relaxed in rev-vdW-DF2 too, in cells and meshes of their own, and each method has one cutoff for them and the slab. Atoms count as bonded within 1.22 times the sum of their covalent radii plus 0.1 Å, and hollows of different stacking aren't told apart. Wavenumbers are with the slab held still, so by the reduced mass the stretch of a bond to one of its atoms is too low, by up to about half where that atom is much the lighter.", "search": "The learned potential PET-MAD relaxed 112 starts, which were made by docking it at random sites. It then tried 96 changes to the lowest. Another learned potential relaxed 144 more starts. DFT relaxed 4 of the proposed structures.", "known_errors": ["Against 9 binding energies of H, O and small molecules on Ru, Rh and Ir, derived from measurements, the mean absolute error was 0.33 eV (29% of the mean size) in rev-vdW-DF2, 0.49 (43%) in r²SCAN+rVV10, 0.33 (29%) in optB88-vdW and 0.29 (25%) in RPBE. In rev-vdW-DF2, all of them were too strong. RPBE's error is mostly that of NH₃ and two alkanes, which it binds too weakly or not at all. In rev-vdW-DF2, 7 differences between them of over 0.2 eV (0.61 on average) were 25% off, and 100% had the right sign. So rev-vdW-DF2 missed our pass mark (0.2 eV and 25%, with differences under 50% off and 85% right in sign). Trends between faces are barely tested. No measured case had a halogen, a precursor or a large ligand, or was on Mo or a compound.", "In all 26 whole reactions that were checked against tabulated enthalpies (of metal halides, carbonyls and RuO₄), all four methods put the way from the gaseous precursor to the film too far uphill, by a mean 1.6 to 1.9 eV a molecule (47% to 57% of the mean size). Their spread doesn't show this error, and how it's shared among the steps is unknown.", "A random 75 early fragments were searched again, about three times as hard and from another seed. In rev-vdW-DF2 that found a state over 0.1 eV lower (3% of a mean formation energy) in 6 of them, by at most 0.8 eV. The larger ones among them had had about 50 to 65 starts on PET-MAD, where later ones have 112."], "first_starts_that_became_something_else_on_PET-MAD": {"Al(N(CH3)2)2* + Cl*": 10, "AlCl* + 2 N(CH3)2*": 1, "Al(N(CH3)2)Cl* + N(CH3)2*": 1}, "adsorption_energy_eV": {"reaction": "Al(N(CH3)2)2Cl(g) → Al(N(CH3)2)2Cl*", "rev-vdW-DF2": -3.57, "r²SCAN+rVV10": -3.81, "optB88-vdW": -3.68, "RPBE": -1.98, "range": "1.83 eV, 56% of their mean size (0.24 eV without RPBE)", "signs": "agree"}, "formation_energy_eV": {"reaction": "Al(solid) + 4 CH4(g) + 2 NH3(g) + HCl(g) → Al(N(CH3)2)2Cl* + 5.5 H2(g)", "rev-vdW-DF2": -1.39, "r²SCAN+rVV10": -1.18, "optB88-vdW": -1.81, "RPBE": 1.22, "range": "3.03 eV, 216% of their mean size (0.63 eV without RPBE)", "signs": "differ, but only by RPBE's"}, "desorption": {"about": "Whole, by detailed balance with an ideal gas, assuming that every collision sticks with no barrier, on 15 sites a nm². It may react sooner. The adsorbate's atoms vibrate harmonically on a rigid slab, with imaginary modes and those under 50 cm⁻¹ raised to that, which understates the entropy of what is loosely bound.", "°C": [200, 300, 400], "rev-vdW-DF2_zero_point_change_on_adsorbing_eV": 0.05, "free_energy_of_adsorption_at_10_Pa_eV": {"rev-vdW-DF2": [-1.98, -1.65, -1.33], "r²SCAN+rVV10": [-2.22, -1.89, -1.57], "optB88-vdW": [-2.08, -1.75, -1.43], "RPBE": [-0.38, -0.05, 0.27]}, "log10_rate_constant_per_s": {"rev-vdW-DF2": [-17.2, -10.8, -6.2], "r²SCAN+rVV10": [-19.8, -12.9, -8.0], "optB88-vdW": [-18.3, -11.7, -7.0], "RPBE": [-0.2, 3.3, 5.7], "range": [19.6, 16.2, 13.7], "range_without_RPBE": [2.6, 2.1, 1.8]}}, "in_rev-vdW-DF2": {"bonded": "Al to 3 Al; N to 1 Al (×2)", "bonds_to_the_slab_Å": {"Al1–Al(s)": [2.52, 3.11, 3.11], "N6–Al(s)": [2.02], "N15–Al(s)": [2.02]}, "own_bonds_Å": {"Al1–N6": 2.01, "C2–N6": 1.48, "N6–C7": 1.49, "Al1–N15": 2.01, "C11–N15": 1.49, "N15–C16": 1.48, "Al1–Cl20": 2.17}, "bader_charge_e": "not given, as its basins were doubtful", "work_function_eV": {"clean": 4.22, "with_it": 4.07}, "largest_move_of_a_slab_atom_Å": 0.19, "wavenumbers_cm-1": "56 72 78 98 137 155 177 185 211 217 220 244 247 263 289 297 310 346 349 449 473 475 496 509 868 871 998 1000 1072 1075 1075 1079 1136 1139 1190 1192 1376 1378 1404 1405 1407 1420 1427 1431 1432 1438 1442 1448 2890 2891 2893 2895 2952 2955 2959 2961 2976 2986 2991 2993", "poses_and_their_eV_above_it_on_the_structures_mesh": [["Al to 3 Al; N to 1 Al (×2)", 0.0], ["Al to 3 Al; N to 1 Al (×2)", 0.43], ["Al to 4 Al; N to 1 Al (×2)", 0.45], ["Al to 4 Al and 1 Ni; N to 1 Al (×2); Cl to 1 Al", 0.53]], "structure_Å": "Al1 0.00 0.00 2.34; C2 1.29 2.61 2.88; H3 0.48 3.19 2.41; H4 1.04 2.42 3.94; H5 2.20 3.24 2.83; N6 1.50 1.32 2.17; C7 2.69 0.69 2.81; H8 2.56 0.63 3.90; H9 3.60 1.27 2.58; H10 2.83 -0.34 2.43; C11 -2.75 -0.41 2.82; H12 -3.81 -0.22 2.59; H13 -2.60 -0.41 3.91; H14 -2.47 -1.41 2.44; N15 -1.90 0.64 2.18; C16 -2.20 1.91 2.88; H17 -1.90 1.84 3.94; H18 -1.68 2.75 2.41; H19 -3.28 2.14 2.83; Cl20 0.12 -0.57 4.43; Al(s) 0.23 -1.13 0.09; Al(s) 1.71 1.42 0.17; Al(s) -2.14 0.65 0.17"}, "run_times": ["a search for a fragment's poses with the learned potential PET-MAD (104 atoms): 515 s on 16 vCPUs (Intel Xeon).", "relaxations with a learned potential, and not DFT (104 atoms): 34 s on one shared H100.", "rev-vdW-DF2 relaxation of a slab, 5 runs (84 to 104 atoms): 53 to 183 s each on 16 vCPUs (AMD EPYC, Intel Xeon).", "rev-vdW-DF2 single point on a slab, with a search for lower electronic states, 3 runs (84 to 104 atoms): 25 to 516 s each on 16 vCPUs (AMD EPYC, Intel Xeon).", "r²SCAN+rVV10 single point on a slab, with a search for lower electronic states, 2 runs (84 to 104 atoms): 185 to 214 s each on 16 vCPUs (Intel Xeon).", "optB88-vdW single point on a slab, with a search for lower electronic states, 2 runs (84 to 104 atoms): 37 to 45 s each on 16 vCPUs (AMD EPYC).", "RPBE single point on a slab, with a search for lower electronic states, 2 runs (84 to 104 atoms): 58 to 110 s each on 16 vCPUs (Intel Xeon).", "rev-vdW-DF2 force constants of an adsorbate by finite differences in the DFT code, 4 runs (104 atoms): 482 to 1,266 s each on 16 vCPUs (AMD EPYC, Intel Xeon)."]}